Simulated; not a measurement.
{"formula": "Ba3Sr3Sb2N2", "space_group": "P6_3/mmc", "property": "lattice thermal conductivity", "of": {"temperature_K": 600}, "method": {"name": "the phonons' Boltzmann equation by relaxation times, with three-phonon and isotope scattering, and wave-like tunnelling between branches, on forces from r²SCAN+rVV10", "program": "The DFT code and phono3py 4.13, with our own scripts for the force constants", "known_error": "In our tests near 300 K, some in PBEsol, crystals that were too anharmonic for this method or had imaginary modes came out at 0.3 to 4 times the measured value."}, "notes": ["Ba and Sr are ordered here on sites with like surroundings, over which a real sample may mix them at random. The conductivity is the ordered model's. Scattering by disorder is left out, so the disordered alloy's may be several times lower, above all where it mixes unlike masses.", "The values leave out spin–orbit coupling.", "The remaining notes are on the crystal's structure and ground state.", "Without spin–orbit coupling, a narrow gap in r²SCAN+rVV10 of a compound of Sb, Te, Hg or Tl can be too wide as well as too narrow."], "caution": "Some of these results are doubtful; see the notes after them.", "values": {"conductivity_W_per_m_K": null}, "structure": {"cell": {"a": 7.428, "c": 12.553}, "sites": [["Ba", "6h", 0.8277, 0.6554, 0.25], ["Sr", "6g", 0.5, 0, 0], ["Sb", "2a", 0, 0, 0], ["Sb", "2c", "1/3", "2/3", 0.25], ["N", "4f", "1/3", "2/3", 0.6147]], "relaxed_in": "r²SCAN+rVV10", "starting_structure": "a calculated one from the Materials Project"}, "ground_state": {"method": "r²SCAN+rVV10", "program": "dft", "energy_above_hull_meV_per_atom": 12, "magnetic_order": "none"}, "notes_on_the_results": {"notes": ["The conductivity isn't settled, since the fitted force constants give imaginary phonons, among them one of 11i cm⁻¹ at Γ, with 73% of its kinetic energy on Sr and 26% on Ba, so the crystal may be unstable at 0 K in this method, though the error from the fit or the k-points can be as large in a soft mode.", "With the imaginary modes simply left out, phono3py gives 0.53 W/(m K) at 600 K, as a mean over directions, with principal values from 0.49 to 0.61. That is by relaxation times and tunnelling, and without four-phonon scattering. It may be far off, and counts as no value. In our test in DFT, five real crystals with modes of up to 110i cm⁻¹ came out at 0.3 to 1.9 times their measured conductivities.", "Its harmonic spectrum, by frozen waves, leaves it unsettled whether any mode is imaginary. The lowest came out at 7i cm⁻¹ at Γ."]}, "run_times": {"this_property": ["Drawing of randomly displaced supercells: 2 s on 4 vCPUs (AMD EPYC).", "r²SCAN+rVV10 single point, 54 runs: from 19 s (60 atoms, 6 k-points) to 1.9 min (80 atoms, 2×2×2 k-mesh) on 16 vCPUs, summing to 35 min.", "r²SCAN DFPT permittivity and Born charges with their ground state (20 atoms, 75 k-points, further k-points of its own for the field's response): 2.6 min on 16 vCPUs (AMD EPYC).", "phono3py, harmonic phonons, after a fit of force constants to given forces (20 atoms, 405 q-points): 88 s on 16 vCPUs (AMD EPYC).", "phono3py, phonon Boltzmann transport by relaxation times with three-phonon scattering, after a fit of force constants to given forces (20 atoms, 405 q-points): 3.0 min on 16 vCPUs (AMD EPYC).", "Together these used 11 vCPU-hours."]}}